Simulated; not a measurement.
{"formula": "Zn3BeSe4", "space_group": "I-42m", "property": "Bader charges", "method": {"name": "r²SCAN, with Bader's analysis of the density", "program": "our DFT code", "known_error": "In our tests on over 100 crystals, our DFT code's and VASP's mean charges of an element differed by 0.01 e in the median, and by about 0.3 e at most, in perchlorates, where our DFT code's match a calculation with all the electrons."}, "notes": ["A Bader charge is not an oxidation state: in a salt it's usually smaller, and in an alloy it also counts how the atoms share the space.", "Our own script averages the atoms' charges, and gives any maximum of the density on a bond between two like atoms of a non-metal or metalloid to those atoms.", "The remaining notes are on the crystal's structure and ground state.", "The gap in r²SCAN is typically 20 to 30% too narrow, by our tests."], "values": {"mean_charges_e": {"Zn": 0.83, "Be": 1.64, "Se": -1.03}, "mean_basin_volumes_Å3": {"Zn": 14.4, "Be": 2.4, "Se": 31.0}}, "structure": {"cell": {"a": 5.542, "c": 11.049}, "sites": [["Zn", "2a", 0, 0, 0], ["Zn", "4d", 0, 0.5, 0.25], ["Be", "2b", 0, 0, 0.5], ["Se", "8i", 0.2342, 0.2342, 0.3815]], "relaxed_in": "r²SCAN", "starting_structure": "a calculated one from the Alexandria database"}, "ground_state": {"method": "r²SCAN", "program": "our DFT code", "energy_above_hull_meV_per_atom": 10, "magnetic_order": "none"}, "run_times": {"this_property": ["Our DFT code, r²SCAN single point with Bader charges (8 atoms, 245 k-points): 12 s on 4 vCPUs (AMD EPYC)."]}}